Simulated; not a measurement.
{"formula": "Ce4Rh12Si", "space_group": "Im-3m", "property": "optical response and colour of a metal", "method": {"name": "r²SCAN", "program": "dft", "known_error": "In our tests on 21 metals, its reflectance near 633 nm missed the measured one by 4 percentage points in the median, but by 19 to 28 in copper, TiN and AuAl₂, and in an earlier test by 38 in VN."}, "notes": ["The spectrum is that of independent particles, without local fields or spin–orbit coupling. The free electrons' damping isn't calculated, but taken as 0.1 eV. The transitions between bands are smeared by 0.1 eV, and their lifetimes, which would smooth peaks and dips, are left out.", "A reflectance is a flat surface's at normal incidence, and the colour is that of its mirror reflection in daylight. They and ε are means over polarisations. The film is free-standing and has that mean ε, and the sunlight is AM1.5G. The sphere is far smaller than the wavelength, and a value for a range is a mean over photon energy. The dip is the lowest clear local minimum from 390 to 750 nm, and its place is only rough.", "Correlation, which makes the electrons of a narrow f band heavier, is left out, so the real plasma energies are probably lower. r²SCAN misplaces the f levels of Ce, so the transitions from or to them are unreliable.", "The lowest plasmon is taken as the first energy at which ε₁ rises through zero with an ε₂ under 2, or under 5 if that zero is sharp. The strongest peak of energy loss can lie far higher. Over 8 eV ε₁ often grazes zero, so the plasmon can be many eV wide, and another zero could have counted. Its energy hasn't been tested against measurement.", "The remaining notes are on the crystal's structure and ground state.", "r²SCAN leaves the 4f electron of trivalent Ce at the Fermi level, which can make an insulator a metal. A partly filled 4f shell has several states in r²SCAN, and a calculation can end in one that is up to 0.1 eV per atom above the lowest."], "structure": {"cell": {"a": 8.244}, "sites": [["Ce", "8c", 0.25, 0.25, 0.25], ["Rh", "12d", 0.25, 0, 0.5], ["Rh", "12e", 0.2789, 0, 0], ["Si", "2a", 0, 0, 0]], "relaxed_in": "r²SCAN", "starting_structure": "a calculated one from the Materials Project"}, "values": {"unscreened_plasma_energy_of_free_electrons_eV": 3.7, "lowest_plasmon_eV": 11.57, "interband_onset_eV": null, "reflectance_percent": {"450 nm": 55, "550 nm": 52, "633 nm": 48, "650 nm": 48}, "permittivity_at_633_nm": {"ε1": 8.0, "ε2": 19}, "dip_in_reflectance": {"wavelength_nm": 650, "reflectance_percent": 48}, "interband_ε2": {"0.5 eV": 86, "0.75 eV": 44, "1 eV": 35, "1.25 eV": 31, "1.5 eV": 28, "2 eV": 20, "3 eV": 18, "5 eV": 11}, "colour_CIELAB": {"L*": 77, "a*": -2, "b*": -3, "C*": 4}, "sunlight_absorbed_by_an_opaque_piece_percent": 41, "daylight_through_a_10_nm_film_percent": 19, "absorption_of_a_small_sphere_in_water_um2_per_um3": {"400 to 700 nm": 11, "700 to 1350 nm": 5.1}, "mean_interband_ε2_from_800_to_2500_nm": 41}, "ground_state": {"method": "r²SCAN", "program": "dft", "energy_above_hull_meV_per_atom": 0, "magnetic_order": "none"}, "notes_on_the_results": {"notes": ["The mean ε₁ first rises through zero at 1.72 eV, but with an ε₂ of 20 that is too damped to count as a plasmon. The lowest zero that is sharp, or has little loss, is the plasmon at 11.57 eV.", "Up to 8 eV, the mean ε₂ of the transitions between bands has a local peak of 27 at 2.5 eV. It is already over 1 at 0.3 eV, the lowest energy that is looked at, so no onset is given. A clear window, in which it stays under 1 just above the plasmon, is looked for only where the plasmon lies under 5 eV.", "Between 0.5 and 5 eV, a small sphere of it in water absorbs with its most prominent peak at 1.80 eV, where its cross-section for each volume is 9.5 μm² per μm³ and ε is 2.5 + 18i. By 5 eV that cross-section has risen further, to 43. The sphere's plasmon needs ε₁ near −3.5 and a small ε₂."]}, "run_times": {"this_property": ["r²SCAN single point with independent-particle optics (17 atoms, 6×6×6 k-mesh, 322 bands, k·p interpolation between the k-points): 1.9 min on 4 vCPUs (AMD EPYC)."]}}